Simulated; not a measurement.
{"formula": "CsAgCl2", "space_group": "P4/nmm", "property": "Bader charges", "method": {"name": "r²SCAN+rVV10, with Bader's analysis of the density", "program": "our DFT code", "known_error": "In our tests on over 100 crystals, our DFT code's and VASP's mean charges of an element differed by 0.01 e in the median, and by about 0.3 e at most, in perchlorates, where our DFT code's match a calculation with all the electrons."}, "notes": ["Sites are numbered by element in the order of the structure's list, and are given only where an element's atoms differ by 0.05 e or more.", "A Bader charge is not an oxidation state: in a salt it's usually smaller, and in an alloy it also counts how the atoms share the space.", "Our own script averages the atoms' charges, and gives any maximum of the density on a bond between two like atoms of a non-metal or metalloid to those atoms.", "The remaining notes are on the crystal's structure and ground state.", "r²SCAN+rVV10 puts Cu's and Ag's filled d levels too high, so such a compound's gap is typically 1 to 2 eV too narrow, and can close."], "structure": {"origin_choice": 2, "cell": {"a": 5.001, "c": 9.742}, "sites": [["Cs", "2c", 0.25, 0.25, 0.2917], ["Ag", "2c", 0.25, 0.25, 0.8976], ["Cl", "2a", 0.75, 0.25, 0], ["Cl", "2c", 0.25, 0.25, 0.6408]], "relaxed_in": "r²SCAN+rVV10", "starting_structure": "a calculated one from the Materials Project"}, "values": {"mean_charges_e": {"Cs": 0.86, "Ag": 0.55, "Cl": -0.71}, "charges_of_unlike_sites_e": {"Cl1": -0.66, "Cl2": -0.75}, "mean_basin_volumes_Å3": {"Cs": 37.8, "Ag": 20.1, "Cl": 31.1}}, "ground_state": {"method": "r²SCAN+rVV10", "program": "our DFT code", "energy_above_hull_meV_per_atom": 0, "magnetic_order": "none"}, "run_times": {"this_property": ["Our DFT code, r²SCAN+rVV10 single point with Bader charges (8 atoms, 192 k-points): 20 s on 4 vCPUs (AMD EPYC)."]}}